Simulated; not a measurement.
{"step": "RuO(acac)* → Ru(acac)* + O*", "abbreviations": {"acac": "acetylacetonate, C5H7O2"}, "face": "Ru(10-15)", "about": "Part of a network of reactions for the thermal atomic layer deposition of Ru on itself. The slab was cut from the crystal at rev-vdW-DF2's lattice (a = 2.711, c = 4.276 Å), and is 7.2 Å thick, with its lowest 50% of atoms held. It has narrow (0001) terraces, between steps of both close-packed sorts. In rev-vdW-DF2's tests of this slab with Cl, CO and an adatom, a finer k-mesh than the energies' moved an energy of adsorption by up to 0.01 eV (0.6%), a wider cell (where the site was the same) by 0.01 eV (0.6%), and more held layers by 0.13 eV (7.0%), where the percentages are of those energies' mean size.", "method": "Plane-wave PAW DFT in our DFT code. rev-vdW-DF2 made the structures and vibrations, from starts that learned potentials proposed, and r²SCAN+rVV10, optB88-vdW and RPBE are single points on those structures. optB88-vdW is close kin to rev-vdW-DF2, so their agreement shows little, and RPBE has no dispersion, so it binds large fragments too weakly. A star marks what is adsorbed. Each fragment is alone in its cell on a clean face, where a film that grows is crowded and rough. Energies are electronic, with no zero-point energy unless they say so. The slab is Ru80, with its lowest 40 atoms held, in a cell of 1.35 nm² by 25 Å, with a dipole correction. Its k-mesh is 2×2 shifted for structures and 3×3 for energies, which are extrapolated from a Gaussian smearing of 0.2 eV. Each energy had a search for lower electronic states. rev-vdW-DF2's also tested for a magnet, and the other methods have spin only where it found one. Wavenumbers are with the slab held still, so by the reduced mass the stretch of a bond to one of its atoms is too low, by up to about half where that atom is much the lighter. Reactants and products are each at their lowest found, and apart, from runs that aren't among those timed here. Atoms count as bonded within 1.22 times the sum of their covalent radii plus 0.1 Å, and hollows of different stacking aren't told apart.", "search": "The learned potential PET-MAD began 18 scans and 40 guesses with the bonds half made, and refined the lowest, which it also tried at 24 other places. Another learned potential climbed from 32 copies of the lowest tops. DFT tried 3 of the lowest paths, and a lower one may exist. Moves between sites and conformers are taken to be faster than the step. One calculator jumped between all these structures, which is the likely cause of any warning on its trajectory's energy.", "known_errors": ["Against 15 barriers of small molecules on Ru, Rh, Ir and NiAl, derived from measurements (three are those of functionals that match molecular beams, one of them RPBE), the mean absolute error was 0.41 eV (46% of the mean size) in rev-vdW-DF2, 0.50 (55%) in r²SCAN+rVV10, 0.35 (39%) in optB88-vdW and 0.16 (18%) in RPBE. On average rev-vdW-DF2 put the 7 from the gas 0.56 eV (77%) too low, the 5 splittings on the surface 0.29 eV (31%) too low and the 3 recombinations 0.28 eV (22%) too high. In rev-vdW-DF2, 29 differences between them of over 0.2 eV (0.87 on average) were 58% off, and 86% had the right sign. So rev-vdW-DF2 missed our pass mark (0.2 eV and 25%, with differences under 50% off and 85% right in sign). RPBE met it. Trends between faces are barely tested. No measured case had a halogen, a precursor or a large ligand, or was on Mo or a silicide.", "In all 26 whole reactions that were checked against tabulated enthalpies (of metal halides, carbonyls and RuO₄), all four methods put the way from the gaseous precursor to the film too far uphill, by a mean 1.6 to 1.9 eV a molecule (47% to 57% of the mean size). Their spread doesn't show this error, and how it's shared among the steps is unknown.", "A random 162 steps were searched again on PET-MAD alone, about three times as hard and from another seed. In rev-vdW-DF2 its top was over 0.1 eV lower (about 14% of a typical barrier) in 24, and that much higher in 11. Only 10 of the lower ones were converged saddles that lead to the products, and those were at most 0.5 eV lower.", "As a test of the program alone, VASP made r²SCAN+rVV10 single points on the same structures for 1099 steps of smaller fragments without spin. Its barriers differed from our DFT code's by a mean 0.004 eV (0.6% of their mean size), and by at most 0.03."], "outcome": "The top is a saddle that was converged on DFT's forces, with a negative curvature along its mode. DFT relaxations from its two sides gave the structures before and after it. Those could stop at 0.05 eV/Å, so either may be a shelf and no true minimum.", "top_above_the_reactants_eV": {"rev-vdW-DF2": 0.89, "r²SCAN+rVV10": 1.01, "optB88-vdW": 0.82, "RPBE": 0.77, "range": "0.24 eV, 28% of their mean size (0.19 eV without RPBE)"}, "reaction_energy_eV": {"rev-vdW-DF2": -0.1, "r²SCAN+rVV10": -0.13, "optB88-vdW": -0.13, "RPBE": -0.17, "range": "0.07 eV, 53% of their mean size (0.03 eV without RPBE)", "signs": "agree"}, "rates": {"about": "By transition-state theory, at kT/h over the highest in free energy of the top and the two sides, with no tunnelling, diffusion or count of equivalent paths. Where two fragments meet, a constant is per site, and is to be multiplied by both coverages. The adsorbate's atoms vibrate harmonically on a rigid slab, with imaginary modes and those under 50 cm⁻¹ raised to that, which understates the entropy of what is loosely bound.", "°C": [200, 300, 400], "forward": {"rev-vdW-DF2_zero_point_change_to_the_top_eV": -0.03, "rev-vdW-DF2_prefactor_over_the_top_at_300_°C_per_s": "2.5e+13", "log10_rate_constant_per_s": {"rev-vdW-DF2": [4.2, 5.8, 7.0], "r²SCAN+rVV10": [2.9, 4.8, 6.1], "optB88-vdW": [4.9, 6.4, 7.5], "RPBE": [5.4, 6.8, 7.9], "range": [2.5, 2.0, 1.8], "range_without_RPBE": [2.0, 1.6, 1.4]}}, "backward": {"rev-vdW-DF2_zero_point_change_to_the_top_eV": -0.02, "rev-vdW-DF2_prefactor_over_the_top_at_300_°C_per_s": "1.3e+13", "log10_rate_constant_per_s": {"rev-vdW-DF2": [2.8, 4.6, 5.9], "r²SCAN+rVV10": [1.2, 3.3, 4.8], "optB88-vdW": [3.2, 5.0, 6.2], "RPBE": [3.3, 5.1, 6.3], "range": [2.1, 1.8, 1.5], "range_without_RPBE": [2.0, 1.7, 1.4]}}}, "in_rev-vdW-DF2": {"apart": {"RuO(acac)*": "Ru to 5 Ru; O to 1 Ru (×2); C to 1 Ru (×2); O to 2 Ru", "Ru(acac)*": "Ru to 5 Ru; O to 1 Ru (×2); C to 1 Ru (×2)", "O*": "O to 2 Ru"}, "along_the_path": {"before": {"eV_against_the_top_on_the_structures_mesh": -0.65, "parting_Ru1–O16_Å": 2.0, "bonded": "Ru to 5 Ru; C to 1 Ru (×2); O to 1 Ru; O to 2 Ru"}, "top": {"eV_against_the_top_on_the_structures_mesh": 0.0, "parting_Ru1–O16_Å": 3.16, "bonded": "Ru to 5 Ru; C to 1 Ru (×2); O to 1 Ru; O to 2 Ru"}, "after": {"eV_against_the_top_on_the_structures_mesh": -0.19, "parting_Ru1–O16_Å": 3.61, "bonded": "Ru to 5 Ru; C to 1 Ru (×2); O to 1 Ru; O to 3 Ru"}}, "at_the_top": {"bonds_to_the_slab_Å": {"Ru1–Ru(s)": [2.41, 2.47, 2.57, 2.9, 3.01], "C8–Ru(s)": [2.27], "C10–Ru(s)": [2.42], "O15–Ru(s)": [1.97], "O16–Ru(s)": [1.95, 1.95]}, "own_bonds_Å": {"C2–C6": 1.5, "Ru1–O7": 2.03, "C6–O7": 1.28, "C6–C8": 1.44, "C8–C10": 1.44, "C10–C11": 1.51, "C10–O15": 1.33}, "bader_charge_e": -1.27, "bader_charges_e": {"Ru1": 0.28, "C2": 0.0, "C6": 0.77, "O7": -1.11, "C8": -0.14, "C10": 0.56, "C11": 0.02, "O15": -1.01, "O16": -0.85}, "work_function_eV": {"clean": 4.87, "with_it": 4.65}, "d_band_centre_of_the_bonded_atoms_when_clean_eV": -1.44, "largest_move_of_a_slab_atom_Å": 0.14, "wavenumbers_cm-1": "145i 61 70 76 87 106 118 130 151 180 190 194 283 300 324 361 382 392 468 519 530 588 605 783 858 886 969 987 989 998 1133 1198 1272 1331 1342 1363 1400 1404 1414 1423 1431 2904 2919 2972 2981 3028 3036 3051", "structure_Å": "Ru1 0.00 0.00 0.68; C2 -0.93 3.18 2.66; H3 -0.46 3.03 3.65; H4 -0.10 3.32 1.94; H5 -1.55 4.08 2.67; C6 -1.70 1.94 2.30; O7 -1.03 0.85 2.21; C8 -3.13 2.04 2.16; H9 -3.57 2.96 2.56; C10 -4.07 0.96 1.94; C11 -5.51 1.15 2.33; H12 -5.84 2.19 2.24; H13 -6.16 0.52 1.70; H14 -5.64 0.82 3.38; O15 -3.66 -0.31 1.83; O16 3.09 0.21 1.31; Ru(s) 1.05 -0.01 -1.66; Ru(s) -1.38 1.18 -0.90; Ru(s) -1.06 -1.67 -0.79; Ru(s) 2.38 1.52 0.06; Ru(s) 2.68 -1.22 0.05; Ru(s) -3.55 2.22 -0.06; Ru(s) -3.38 -0.48 -0.11"}}, "run_times": ["a search for a fragment's poses with the learned potential PET-MAD (96 atoms): 899 s on 16 vCPUs (AMD EPYC).", "a search for a step's saddles with the learned potential PET-MAD (96 atoms): 996 s on 16 vCPUs (AMD EPYC).", "rev-vdW-DF2 search for a saddle and its ends in our DFT code, with the learned potential PET-MAD choosing the steps, 2 runs (96 atoms): 1,809 to 2,537 s each on 16 vCPUs (Intel Xeon).", "rev-vdW-DF2 relaxation of a slab in our DFT code (80 atoms): 45 s on 16 vCPUs (AMD EPYC).", "rev-vdW-DF2 single point on a slab in our DFT code, with a search for lower electronic states, 3 runs (80 to 96 atoms): 31 to 466 s each on 16 vCPUs (AMD EPYC).", "r²SCAN+rVV10 single point on a slab in our DFT code, with a search for lower electronic states, 2 runs (80 to 96 atoms): 170 to 419 s each on 16 vCPUs (AMD EPYC, Intel Xeon).", "optB88-vdW single point on a slab in our DFT code, with a search for lower electronic states, 2 runs (80 to 96 atoms): 45 to 94 s each on 16 vCPUs (AMD EPYC).", "RPBE single point on a slab in our DFT code, with a search for lower electronic states, 2 runs (80 to 96 atoms): 39 to 100 s each on 16 vCPUs (AMD EPYC).", "searches for saddles and their ends with a learned potential, and not DFT (96 atoms): 44 s on one shared H100.", "rev-vdW-DF2 force constants of an adsorbate by finite differences in our DFT code, 3 runs (96 atoms): 622 to 1,583 s each on 16 vCPUs (AMD EPYC, Intel Xeon)."]}